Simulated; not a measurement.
{"formula": "Mn2Pt8Zn", "space_group": "C2/m", "property": "relaxed structure and formation energy", "method": {"name": "r²SCAN", "program": "our DFT code", "known_error": "On magnetic metals in our tests, it missed measured formation enthalpies by 0.08 eV per atom and volumes by 2% on average. Its competing phases and elements may have used any of our builds. Put on one zero, their energies agreed within 0.13 meV per atom in nine of ten, but about one magnetic run in fifty ended in another state."}, "notes": ["A learned potential took the relaxation's first steps, and DFT finished it. No distortion of lower symmetry was looked for, except any that an order of spins or orbitals brings, so the crystal may be unstable against one.", "The values with spin–orbit coupling rest on a further run, with no atom moved and the spins started along c. All the others leave it out. In our tests on six compounds, our DFT code and VASP differed by 0.01 eV per atom on average in the coupling's effect on the formation energy.", "The hull is built from a list of measured and predicted phases of these elements, in the same method. Most of those were relaxed by a learned potential and then loosely by DFT, which in a few left the potential's cell as it was.", "In our tests the cohesive energies of 22 transition metals missed by 0.4 eV per atom on average, and a compound carries its elements' errors in proportion.", "The states at the Fermi level are averaged over about 0.1 eV.", "A label such as Pt1 counts that element's sites, in the structure's order.", "The formation energy is relative to antiferromagnetic δ-Mn (lower in r²SCAN than its usual form), fcc Pt and hcp Zn.", "Our list of phases has no other structure of this formula, so none was compared.", "r²SCAN can give a metal moments that are too large, or that the real one lacks, and can choose the wrong order."], "structure": {"cell": {"a": 14.023, "b": 3.931, "c": 6.201, "beta": 105.83}, "sites": [["Mn", "4i", 0.2739, 0, 0.3559], ["Pt", "4i", 0.0955, 0, 0.4531], ["Pt", "4i", 0.18, 0, 0.9158], ["Pt", "4i", 0.3606, 0, 0.8091], ["Pt", "4i", 0.4539, 0, 0.2743], ["Zn", "2a", 0, 0, 0]], "relaxed_in": "r²SCAN", "before_relaxation": {"source": "a calculated one from the Alexandria database", "space_group": "C2/m", "cell": {"a": 14.091, "b": 3.954, "c": 6.258, "beta": 106.01}, "sites": [["Mn", "4i", 0.2744, 0, 0.3522], ["Pt", "4i", 0.0968, 0, 0.4558], ["Pt", "4i", 0.1798, 0, 0.9157], ["Pt", "4i", 0.3593, 0, 0.8059], ["Pt", "4i", 0.4539, 0, 0.2737], ["Zn", "2a", 0, 0, 0]]}}, "values": {"formation_energy_eV_per_atom": -0.427, "energy_above_hull_meV_per_atom": 73, "cohesive_energy_eV_per_atom": 5.28, "band_gap_eV": 0.0, "states_at_fermi_level_per_eV_per_atom": 0.71, "unenhanced_sommerfeld_coefficient_mJ_per_K2_per_mol_of_atoms": 1.66, "density_g_per_cm3": 17.53, "volume_Å3_per_atom": 14.95, "magnetic_order": "antiferromagnetic", "kind_of_order_is_decided_in_this_method": true, "net_moment_μB_per_formula_unit": 0.0, "formation_energy_with_spin_orbit_eV_per_atom": -0.407, "band_gap_with_spin_orbit_eV": 0.0, "states_at_fermi_level_with_spin_orbit_per_eV_per_atom": 0.68, "dimensions_of_bonding": 3, "is_polar": false, "nearest_neighbours_Å": {"Mn–Pt": 2.69, "Pt–Zn": 2.71, "Pt–Pt": 2.73}, "neighbours": {"Mn": "10 Pt at 2.69 to 2.78 Å and 2 Mn at 2.86 Å [cuboctahedron]", "Pt1": "8 Pt at 2.73 to 2.89 Å, 3 Mn at 2.73 Å and 1 Zn at 2.76 Å [cuboctahedron]", "Pt2": "3 Mn (1 at 2.69 and 2 at 2.78 Å), 1 Zn at 2.71 Å and 8 Pt at 2.75 to 2.79 Å [cuboctahedron]", "Pt3": "3 Mn (2 at 2.72 and 1 at 2.74 Å), 7 Pt at 2.73 to 2.82 Å and 2 Zn at 2.80 Å [cuboctahedron]", "Pt4": "1 Mn at 2.71 Å, 9 Pt at 2.74 to 2.82 Å and 2 Zn at 2.79 Å [cuboctahedron]", "Zn": "12 Pt at 2.71 to 2.80 Å [cuboctahedron]"}, "shortest_distances_of_other_pairs_Å": {"Mn–Zn": 3.87, "Zn–Zn": 3.93}, "lowest_mixture_of_other_formulas": [{"formula": "MnPt3", "space_group": "Pm-3m", "share_of_atoms": 0.545, "formation_energy_eV_per_atom": -0.515, "structure_is_from": "the Materials Project"}, {"formula": "MnPt6Zn", "space_group": "P4/mmm", "share_of_atoms": 0.364, "formation_energy_eV_per_atom": -0.447, "structure_is_from": "Alexandria"}, {"formula": "PtZn", "space_group": "P4/mmm", "share_of_atoms": 0.091, "formation_energy_eV_per_atom": -0.632, "structure_is_from": "the Materials Project"}], "energy_above_that_mixture_meV_per_atom": 73}, "run_times": {"relaxation_and_ground_state": ["The learned potential PET-OMat, first guess at the structure, which DFT may not use (11 atoms): 9 s on 4 vCPUs (AMD EPYC).", "Our DFT code, r²SCAN single point (11 atoms, 72 k-points, spin-polarised): 13 s on 4 vCPUs (AMD EPYC).", "Our DFT code, r²SCAN single point, 18 runs (spin-polarised): from 7 s (11 atoms, 240 k-points, light settings) to 46 s (11 atoms, 600 k-points) on 16 vCPUs, summing to 6.5 min.", "Our DFT code, r²SCAN relaxation, 2 runs (11 atoms, 240 k-points, spin-polarised, 5 steps): 34 to 35 s each on 16 vCPUs (Intel Xeon).", "Our DFT code, r²SCAN single point with band energies (11 atoms, 600 k-points, bands at 404 k-points, spin-polarised): 2.0 min on 16 vCPUs (Intel Xeon).", "Our DFT code, r²SCAN single point with density of states (11 atoms, 135 k-points, 1,080-point k-mesh for the density of states, spin-polarised): 57 s on 16 vCPUs (Intel Xeon).", "Our DFT code, r²SCAN+SOC single point with density of states (11 atoms, 135 k-points, 1,080-point k-mesh for the density of states): 3.4 min on 16 vCPUs (Intel Xeon).", "Together these used 3.8 vCPU-hours."]}}